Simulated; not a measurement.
{"formula": "Na3Pb2TcO6", "space_group": "C2/m", "property": "magnetic ground state among collinear orders", "method": {"name": "r²SCAN", "program": "dft", "known_error": "On oxides and halides that come out as metals without a U in our tests, it told rightly whether a magnet has a net moment or is an antiferromagnet in 25 of 44, and gave moments to 32 of 38 that have no magnetic order. Its competing phases and elements may have used any of our builds. Put on one zero, their energies agreed within 0.13 meV per atom in nine of ten, but about one magnetic run in fifty ended in another state."}, "notes": ["The moments are spins alone, and a site's is that within a sphere whose radius is about 0.4 of its atom's shortest bond. That holds only a third to three quarters of a 4d or 5d ion's spin.", "The values with spin–orbit coupling rest on a further run, with no atom moved and the spins started along c. All the others leave it out.", "The polarisation is averaged over about 0.1 eV.", "Without a U, r²SCAN can turn an insulating oxide or halide with moments into a metal.", "r²SCAN can give a metal moments that are too large, or that the real one lacks, and can choose the wrong order."], "caution": "Some of these results are doubtful; see the notes after them.", "values": {"magnetic_order": "ferromagnetic", "kind_of_order_is_decided_in_this_method": true, "net_moment_μB_per_formula_unit": 2.0, "magnetisation_T": 0.14, "site_moments_μB": {"Tc": 1.3}, "spin_polarisation_at_fermi_level_percent": 100, "whole_band_gap_of_the_insulating_spin_eV": 1.64, "with_spin_orbit": {"sizes_of_spin_moments_μB": {"Tc": 1.29}, "net_spin_moment_μB_per_formula_unit": 1.98}, "without_it_on_the_same_k_points": {"sizes_of_spin_moments_μB": {"Tc": 1.3}, "net_spin_moment_μB_per_formula_unit": 2.0}, "list_of_orders": [{"order": "parallel spins", "energy_meV_per_magnetic_atom": 0}, {"order": "spins opposed in all of the Tc–Tc pairs at 5.73 Å, none at 5.92 Å and none at 6.08 Å", "energy_meV_per_magnetic_atom": 13.1}, {"order": "spins opposed in half of the Tc–Tc pairs at 5.73 Å, half at 5.92 Å and 1/4 at 6.08 Å", "energy_meV_per_magnetic_atom": 50}, {"order": "spins opposed in none of the Tc–Tc pairs at 5.73 Å, all at 5.92 Å and half at 6.08 Å", "energy_meV_per_magnetic_atom": 108}]}, "structure": {"cell": {"a": 5.92, "b": 10.613, "c": 5.725, "beta": 109.88}, "sites": [["Na", "2a", 0, 0, 0], ["Na", "4g", 0, 0.353, 0], ["Pb", "4h", 0, 0.1671, 0.5], ["Tc", "2d", 0, 0.5, 0.5], ["O", "4i", 0.2803, 0, 0.7043], ["O", "8j", 0.206, 0.3666, 0.7175]], "relaxed_in": "r²SCAN", "starting_structure": "a calculated one from the Alexandria database"}, "ground_state": {"method": "r²SCAN", "program": "dft", "energy_above_hull_meV_per_atom": 105}, "notes_on_the_results": {"notes": ["By their coarse meshes of k-points, the list's energies can be several meV off.", "This is the lowest state found from eight collinear starts. The list's distances and energies, per Tc, are from rougher runs with fewer k-points, on the structure relaxed from parallel spins. With the full k-points, and relaxed only where that promised a gain, the best other state lies 11.5 meV per Tc higher. The list leaves out further states, from +109 up.", "The ground state's Fermi level lies about 0.5 eV below a gap of about 0.5 eV, with 1 hole between them for every 12 atoms. It is a half-metal, with its gap in the minority spin."]}}